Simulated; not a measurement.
{"formula": "Pb2CoTeO6", "space_group": "P-1", "property": "electric field gradients and quadrupole couplings", "method": {"name": "r²SCAN+U (U = 2.3 eV on Co)", "program": "dft", "known_error": "In our tests on 74 crystals, none a known magnet or with a U, 83 quadrupole couplings lay typically 10% from the measured ones, but small ones can be far off, and in four salts with nearly degenerate d orbitals Fe's Mössbauer splittings were mostly 1.6 to 3 times too large."}, "notes": ["The gradients are for atoms at rest. Vzz is the tensor's principal value of largest size. A coupling is the size of eQVzz/h, for the isotope's tabulated quadrupole moment Q (Stone, IAEA, INDC(NDS)-0833, 2021). A site's number counts its element's sites in the structure's order.", "Spin–orbit coupling is left out, which can move the gradients at and beside Pb and Te. In our tests it moved some heavy elements' by next to nothing, and Bi's in Bi₂Se₃ by over half.", "We haven't compared a gradient at Pb with measurement, so the known error doesn't cover it.", "The gradients are those of the magnetic state, whose order, uneven filling of the orbitals or slight distortion can give a site a gradient or an asymmetry that the structure's symmetry forbids. Where it makes a site's atoms differ, the largest is given. An NQR line leaves out the hyperfine field of that order, which would split it.", "The remaining notes are on the crystal's structure and ground state.", "In our tests on oxides, the gap in r²SCAN with a U missed measured ones by 0.5 eV on average, and was about as often too wide as too narrow.", "r²SCAN+U can choose the wrong magnetic order, or give one to a crystal that really has none.", "With a U, an order of the d orbitals can distort a crystal far more than it really does."], "caution": "The crystal's structure or ground state is in some doubt; see the notes after the results.", "values": {"sites": {"Pb": {"Vzz_1e21_V_per_m2": 6.49, "asymmetry": 0.68}, "Co": {"Vzz_1e21_V_per_m2": 8.25, "asymmetry": 0.13, "Vzz_axis": "at 56° to its shortest bond (to O)", "isotope": "59Co", "quadrupole_coupling_size_MHz": 83.8, "highest_NQR_line_MHz": 17.9}, "Te": {"Vzz_1e21_V_per_m2": -1.07, "asymmetry": 0.54}, "O1": {"Vzz_1e21_V_per_m2": 11.0, "asymmetry": 0.04, "isotope": "17O", "quadrupole_coupling_size_MHz": 6.83, "highest_NQR_line_MHz": 2.05}, "O2": {"Vzz_1e21_V_per_m2": 11.0, "asymmetry": 0.04, "isotope": "17O", "quadrupole_coupling_size_MHz": 6.83, "highest_NQR_line_MHz": 2.05}, "O3": {"Vzz_1e21_V_per_m2": 11.4, "asymmetry": 0.04, "isotope": "17O", "quadrupole_coupling_size_MHz": 7.05, "highest_NQR_line_MHz": 2.12}}}, "structure": {"cell": {"a": 5.638, "b": 5.659, "c": 5.66, "alpha": 60.42, "beta": 60.98, "gamma": 60.25}, "sites": [["Pb", "2i", 0.2463, 0.2514, 0.2583], ["Co", "1a", 0, 0, 0], ["Te", "1h", 0.5, 0.5, 0.5], ["O", "2i", 0.2222, 0.3011, 0.714], ["O", "2i", 0.2459, 0.7816, 0.6952], ["O", "2i", 0.3157, 0.7347, 0.2068]], "relaxed_in": "r²SCAN+U (U = 2.3 eV on Co)", "starting_structure": "a calculated one from the Materials Project"}, "ground_state": {"method": "r²SCAN+U", "program": "dft", "energy_above_hull_meV_per_atom": 27, "magnetic_order": "antiferromagnetic"}, "notes_on_the_results": {"notes": ["By Löwdin's projections, Co's d orbitals hold 7.20 electrons, and dxy + dx²−y² − (dxz + dyz)/2 − dz² is +0.30, with z along the axis of Vzz. These counts move charge from anions to cations, so they compare only between sites with like neighbours, and to about 0.03 electron. A positive imbalance makes Vzz more positive, but uneven p orbitals, which aren't counted, often outweigh it.", "The remaining notes are on the crystal's structure and ground state.", "The crystal's relaxation began in space group C2/m with 10 atoms in the primitive cell, and didn't keep that symmetry.", "The electrons with a U may settle in several states, and this is the lowest that a search found in this cell."]}, "run_times": {"this_property": ["r²SCAN+U single point with electric field gradients (20 atoms, 196 k-points, spin-polarised): 75 s on 16 vCPUs (AMD EPYC).", "r²SCAN+U single point (20 atoms, 196 k-points, spin-polarised): 92 s on 16 vCPUs (AMD EPYC).", "Together these used 45 vCPU-minutes."]}}